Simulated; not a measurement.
{"formula": "PdF2", "space_group": "P2_1/c", "property": "orbital make-up of the electronic states", "method": {"name": "r²SCAN+rVV10, with Löwdin's projections of the states", "program": "our DFT code", "known_error": "In our tests on 61 crystals, our DFT code and VASP agreed within 0.05 eV on a centre and 1 point on a share nine times in ten, but another choice of orbitals often changes a share by 10 to 60% of itself, and typically moves a centre by 0.1 eV, or by 0.3 for an early metal's d and 0.7 for a metal's p."}, "notes": ["Our DFT code projects the states on free atoms' orbitals, made orthogonal by Löwdin's method, and our own script averages over energy, so counts and shares are approximate.", "A shell's centre is the mean energy of the middle 80% of its filled states, over all its element's atoms, and its marks are the means around their 10% and 90% points. Its count includes its share of the bonds, so a formally empty shell has one too.", "What a shell has below the lowest energy that is counted, as in the 2s bands of N, O and F, is left out, so its count can be short.", "Energies are from the valence-band top, and states are counted down to −12 eV. A shell may have gaps between its marks, so its centre is a mean and needn't be a level. Weight in a distant band can pull a mark far out, and the centre too.", "The shares of the highest filled and the lowest empty state are means over any states that are degenerate with them. Those within 0.3 eV can differ, since a flatter band nearby can outweigh that state.", "The rest of the states lies in shells that aren't named, such as most elements' outer s, or in no orbital, as between the atoms. Most metals' empty p shells aren't projected on, so their neighbours' counts and shares take in part of that weight."], "caution": "The crystal's structure or ground state is in some doubt; see the notes after the results.", "values": {"filled_shells": {"Pd 4d": {"electrons_per_atom": 8.4, "centre_eV": -1.67, "lower_mark_eV": -6.2, "upper_mark_eV": -0.4}, "F 2p": {"electrons_per_atom": 5.5, "centre_eV": -5.34, "lower_mark_eV": -7.0, "upper_mark_eV": -2.8}}, "shares_within_0.3_eV_of_the_valence_band_top_percent": {"Pd 4d": 76, "F 2p": 17, "the rest": 7}, "shares_within_0.3_eV_of_the_conduction_band_bottom_percent": {"Pd 4d": 68, "F 2p": 26, "the rest": 6}, "shares_of_the_highest_filled_state_percent": {"Pd 4d": 67, "F 2p": 22, "the rest": 11}, "shares_of_the_lowest_empty_state_percent": {"Pd 4d": 70, "F 2p": 24, "the rest": 6}}, "structure": {"cell": {"a": 4.105, "b": 4.184, "c": 5.414, "beta": 115.95}, "sites": [["Pd", "2a", 0, 0, 0], ["F", "4e", 0.2444, 0.1664, 0.7803]], "relaxed_in": "r²SCAN+rVV10", "starting_structure": "a calculated one from the Alexandria database"}, "ground_state": {"method": "r²SCAN+rVV10", "program": "our DFT code", "energy_above_hull_meV_per_atom": 77, "magnetic_order": "none"}, "notes_on_the_results": {"notes": ["The remaining notes are on the crystal's structure and ground state.", "The crystal lies 77 meV per atom above another structure of this formula, a measured one (COD 1008246) in space group Pa-3.", "Another structure of this formula, a measured one (COD 2310524) in space group P4_2/mnm, lies 59 meV per atom below the crystal.", "In our tests on compounds of Rh, Ir, Pd, Pt or Au with oxygen or a halogen, so narrow a gap in r²SCAN+rVV10 was typically 45 to 65% narrower than HSE06's, which may itself be too wide."]}, "run_times": {"this_property": ["Our DFT code, r²SCAN+rVV10 single point with density of states (6 atoms, 336 k-points, 2,184-point k-mesh for the density of states): 13 s on 16 vCPUs (AMD EPYC)."]}}